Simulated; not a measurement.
{"formula": "Nb4CoNi", "space_group": "P4/mcc", "property": "plasma frequency and Fermi velocity", "method": {"name": "r²SCAN", "program": "The DFT code and BoltzTraP2 26.3.1", "known_error": "In our tests on 28 metals, its plasma frequencies missed the measured ones by 13% in the median and were mostly too high, most of all in the magnets Fe and FeSn, at 1.7 and 2.6 times the measured."}, "notes": ["BoltzTraP2 interpolated the bands from 720 irreducible k-points. The sums over the Fermi surface are at 300 K, without spin–orbit coupling. The plasma frequency is Drude's, unscreened. All electrons are taken to have one mean free path λ, which isn't calculated. Correlations that make electrons heavier are left out."], "structure": {"cell": {"a": 6.145, "c": 4.926}, "sites": [["Nb", "8m", 0.1564, 0.3379, 0], ["Co", "2a", 0, 0, 0.25], ["Ni", "2c", 0.5, 0.5, 0.25]], "relaxed_in": "r²SCAN", "starting_structure": "a calculated one from the Alexandria database"}, "values": {"plasma_frequency_eV": 3.3, "rms_fermi_velocity_1e5_m_per_s": 2.52, "resistivity_times_mean_free_path_1e-16_ohm_m2": 12.5, "lowest_plasma_frequency_eV": 3.23, "highest_plasma_frequency_eV": 3.45, "resistivity_times_mean_free_path_along_best_axis_1e-16_ohm_m2": 11.7, "resistivity_times_mean_free_path_along_worst_axis_1e-16_ohm_m2": 13.0}, "ground_state": {"method": "r²SCAN", "program": "dft", "energy_above_hull_meV_per_atom": 0, "magnetic_order": "none"}, "notes_on_the_results": {"notes": ["The plasma frequency is 3.23 eV in the ab plane and 3.45 along c, with a root mean square of 3.30. On their own k-mesh, these sums have 1.01 states per eV and atom at the Fermi level.", "The resistivity times λ is 13.0 × 10⁻¹⁶ Ω m² in the ab plane and 11.7 along c, with a harmonic mean of 12.5."]}, "run_times": {"this_property": ["r²SCAN single point with band energies (12 atoms, 250 k-points, bands at 54 k-points): 21 s on 4 vCPUs (Intel Xeon).", "r²SCAN single point with band energies, 6 runs (12 atoms, 250 k-points): from 10 s (bands at 120 k-points) to 25 s (bands at 720 k-points) on 16 vCPUs (AMD EPYC), summing to 89 s.", "BoltzTraP2, band interpolation and Boltzmann transport, 4 runs (12 atoms, 10 bands): from 4 s (54 irreducible k-points) to 6 s (720 irreducible k-points) on 4 vCPUs (Intel Xeon), summing to 18 s.", "Together these used 26 vCPU-minutes."]}}